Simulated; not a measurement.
{"molecule": "Hf(tBu)(OMe)3", "what": "The cross section and rate for the ionisation of (tert-butyl)trimethoxohafnium by electrons, with its polarisability, in the gas", "formula": "C7H18HfO3", "ligands": {"tBu": "tert-butyl", "OMe": "methoxo"}, "about": "Each species is calculated as one molecule in vacuum, in its lowest form found. Molecules are chosen to fill series, and some have never been made.", "series": ["The ions of M(tBu)(OMe)3, in the gas", "The ions of Hf(OMe)3X, in the gas"], "method": {"structure": "The lowest form found of the neutral, a singlet, from starts that the learned potential OrbMol-v2 proposed. It was relaxed in ωB97X-D3(BJ), in PySCF.", "cross_section": "The binary-encounter-Bethe (BEB) model of Kim and Rudd (Phys. Rev. A 50, 3954), a formula with no fitted constant, on the binding and kinetic energies of Hartree–Fock orbitals from PySCF 2.15.1. Those are in def2-TZVP. The level with the largest share (100%) of the orbital that ωB97X-D3(BJ)'s ion lacks is moved to ωB97M-V's vertical ionisation energy, as is any that lies above that, and the others keep Hartree–Fock's energies, which are often too deep. The rates depend strongly on those levels, so they're rougher than the peak. It's the total over all the ions that a collision gives, but leaves out excitation followed by autoionisation. Orbitals of like energies are listed together. Atoms beyond Ne have that basis uncontracted, and SBKJC core potentials, after Huo and Kim (Chem. Phys. Lett. 319, 576). Ionisation from those cores is left out.", "on_G₀W₀'s_levels": "The same sum, on ωB97X-D3(BJ)'s orbitals in that basis, with their binding energies from PySCF's G₀W₀ (density-fitted, by analytic continuation), and with no level moved. Each estimates a band of the photoelectron spectrum, without spin–orbit coupling, though beyond about 20 eV a real band often breaks up into satellites. Levels that DFT puts deeper than 40 eV only keep DFT's energies, and are marked so. A level's make-up is Löwdin's, in the free atoms' orbitals.", "dipole_and_polarisability": "ωB97M-V without its VV10 term, in PySCF, with all electrons in x2c-TZVPPall and diffuse functions. The polarisability is the electronic part alone, from the dipole in small static fields."}, "checks_against_measurements": ["On 1 measured peak cross section of a transition metal's compound, BEB on Hartree–Fock's levels is off by 0.30 Å² (2.0%), but that is too few to judge. BEB on G₀W₀'s levels is off by 9.7%.", "The rates, and the cross sections away from the peak, aren't checked.", "On 23 measured first photoelectron bands of transition metals' compounds (mostly closed shells), G₀W₀ is off by a mean of 0.25 eV (2.6%) and at most 0.7 eV, which passes the limit of 5% that was set beforehand. Their deeper levels aren't checked.", "On 16 measured polarisabilities (of hydrides, halides, three metallocenes and OsO4), ωB97M-V is off by a mean of 0.31 Å³ (3.6%), which passes the limit of 6% that was set beforehand, as do its trends. It had no case like this one, so this counts as unchecked."], "vertical_ionisation_energy_eV": {"ωB97M-V": 7.83, "PBE0-D3(BJ)": 7.65, "r²SCAN-D4": 7.49, "B2GP-PLYP-D3(BJ)": 7.73}, "Hartree–Fock_orbitals_[binding_eV,kinetic_eV,electrons]": [[8.9, 34.5, 2, "moved to the ionisation energy"], [11.6, 53.8, 2], [11.9, 50.2, 6], [12.2, 35.0, 4], [12.4, 46.4, 4], [13.6, 28.1, 2], [14.1, 26.6, 4], [15.6, 25.9, 4], [16.2, 25.0, 2], [16.4, 44.0, 4], [16.7, 35.0, 8], [16.9, 42.3, 4], [17.2, 48.5, 2], [19.5, 35.0, 2], [24.5, 43.7, 6], [24.8, 34.5, 4], [28.6, 34.5, 2], [35.4, 70.9, 6], [44.8, 43.3, 6], [81.1, 33.1, 2], [305.6, 436.0, 14], [558.7, 794.4, 6]], "BEB_cross_section_Å²": {"8 eV": 0.0356, "10 eV": 0.497, "12 eV": 0.959, "15 eV": 3.27, "20 eV": 8.84, "30 eV": 17.7, "50 eV": 25.5, "70 eV": 27.6, "100 eV": 27.3, "200 eV": 22.1, "500 eV": 13.2, "1000 eV": 8.07}, "its_peak": {"eV": 80, "Å²": 27.7}, "BEB_rate_coefficient_for_Maxwellian_electrons_m³_per_s": {"kT = 2 eV": {"value": 7.3e-16, "with_the_methods'_highest_and_lowest_ionisation_energies": [7.3e-16, 8.6e-16]}, "kT = 3 eV": {"value": 5.2e-15, "with_the_methods'_highest_and_lowest_ionisation_energies": [5.2e-15, 5.6e-15]}, "kT = 5 eV": {"value": 3.3e-14, "with_the_methods'_highest_and_lowest_ionisation_energies": [3.3e-14, 3.4e-14]}, "kT = 10 eV": {"value": 1.8e-13, "with_the_methods'_highest_and_lowest_ionisation_energies": [1.8e-13, 1.8e-13]}}, "on_G₀W₀'s_levels": {"G₀W₀_levels_[binding_eV,kinetic_eV,electrons,make-up]": [[8.0, 35.6, 2, "56% C 2p"], [10.2, 57.6, 2, "76% O 2p"], [10.6, 53.0, 6, "67% O 2p"], [11.0, 48.5, 4, "54% O 2p"], [11.3, 35.4, 4, "70% C 2p, 23% H 1s"], [12.7, 28.8, 2, "56% C 2p, 42% H 1s"], [13.2, 27.1, 4, "60% C 2p, 37% H 1s"], [14.5, 26.6, 4, "67% C 2p, 28% H 1s"], [14.9, 26.4, 2, "63% C 2p, 25% H 1s"], [15.1, 41.8, 4, "40% C 2p, 35% O 2p"], [15.3, 33.3, 8, "48% C 2p, 24% O 2p"], [15.5, 46.1, 6, "45% O 2p, 29% C 2p"], [17.3, 35.9, 2, "41% C 2p, 29% C 2s"], [21.8, 35.3, 4, "48% C 2s, 34% H 1s"], [21.9, 45.7, 6, "35% C 2s, 31% H 1s"], [24.5, 35.2, 2, "64% C 2s, 21% H 1s"], [30.0, 71.1, 6, "63% O 2s"], [40.5, 43.0, 6, "94% Hf 5p", "DFT's"], [72.6, 33.5, 2, "97% Hf 5s", "DFT's"], [279.6, 435.6, 14, "99% C 1s", "DFT's"], [522.4, 793.8, 6, "100% O 1s", "DFT's"]], "BEB_cross_section_Å²": {"8 eV": 0.00138, "10 eV": 0.431, "12 eV": 1.65, "15 eV": 4.73, "20 eV": 11.8, "30 eV": 21.8, "50 eV": 30.1, "70 eV": 32.0, "100 eV": 31.3, "200 eV": 25.1, "500 eV": 14.8, "1000 eV": 9.02}, "its_peak": {"eV": 76, "Å²": 32.0}, "BEB_rate_coefficient_for_Maxwellian_electrons_m³_per_s": {"kT = 2 eV": 9.5e-16, "kT = 3 eV": 7e-15, "kT = 5 eV": 4.4e-14, "kT = 10 eV": 2.2e-13}, "agreement": "Its first level, at 7.99 eV, is 2% above ωB97M-V's vertical ionisation energy. Its peak is 16% above that on Hartree–Fock's levels, and its rate at kT = 3 eV is 36% above theirs."}, "in_ωB97M-V": {"dipole_moment_D": 1.89, "mean_polarisability_Å³": 21.8}, "atoms_in_ωB97X-D3(BJ)_Å": "Hf 0.000 0.000 0.000; C 2.867 0.381 1.076; C 2.150 -0.586 0.126; C 2.766 -0.505 -1.276; C 2.241 -2.020 0.662; H 3.943 0.130 1.171; H 2.438 0.352 2.093; H 2.809 1.425 0.721; H 2.262 -1.184 -1.986; H 3.838 -0.787 -1.263; H 2.705 0.516 -1.693; H 3.296 -2.354 0.744; H 1.724 -2.739 0.003; H 1.795 -2.112 1.668; C -0.011 3.098 -1.200; O 0.045 1.798 -0.699; H -0.419 3.795 -0.446; H -0.653 3.149 -2.098; H 0.998 3.449 -1.480; C -1.399 -2.206 -2.054; O -0.770 -1.300 -1.200; H -2.243 -2.706 -1.547; H -1.788 -1.697 -2.953; H -0.687 -2.984 -2.382; C -1.153 -0.212 3.109; O -0.627 -0.133 1.820; H -1.905 -1.018 3.179; H -1.637 0.738 3.398; H -0.353 -0.425 3.841", "run_times": ["ωB97X-D3(BJ) relaxations of a neutral species, with its vibrations, and its single points in four functionals and with spin–orbit coupling, and its ions at that structure, its Hartree–Fock orbitals and its dipole in small fields, in PySCF (29 atoms): 1,953 s on 16 vCPUs (AMD EPYC).", "ωB97X-D3(BJ) single points of a neutral and its cation, with the neutral's Hartree–Fock orbitals and G0W0 levels, in PySCF (29 atoms): 366 s on 16 vCPUs (Intel Xeon)."]}